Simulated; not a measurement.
{"formula": "HgF", "space_group": "I4/mmm", "property": "relaxed structure and formation energy", "method": {"name": "r²SCAN+rVV10", "program": "our DFT code", "known_error": "On crystals of molecules or chains in our tests, it missed measured formation enthalpies by 0.07 eV per atom and volumes by 3% on average; but in 131 F-rich crystals, r²SCAN+rVV10, mostly without a U, made every volume smaller than the measured one, by 6% on average. Its competing phases and elements may have used any of our builds. Put on one zero, their energies agreed within 0.13 meV per atom in nine of ten, but about one magnetic run in fifty ended in another state."}, "notes": ["A learned potential took the relaxation's first steps, and DFT finished it. No distortion of lower symmetry was looked for, except any that an order of spins or orbitals brings, so the crystal may be unstable against one.", "The values with spin–orbit coupling rest on a further run, with no atom moved. All the others leave it out. In our tests on six compounds, our DFT code and VASP differed by 0.01 eV per atom on average in the coupling's effect on the formation energy.", "The hull is built from a list of measured and predicted phases of these elements, in the same method. Most of those were relaxed by a learned potential and then loosely by DFT, which in a few left the potential's cell as it was.", "The cohesive energy is relative to free atoms, and not to free molecules.", "The formation energy is relative to solid Hg and F₂ molecules.", "Our list of phases has no other structure of this formula, so none was compared."], "caution": "Some of these results are doubtful; see the notes after them.", "structure": {"cell": {"a": 3.592, "c": 11.017}, "sites": [["Hg", "4e", 0, 0, 0.1148], ["F", "4e", 0, 0, 0.3105]], "relaxed_in": "r²SCAN+rVV10", "before_relaxation": {"source": "a measured one from the Crystallography Open Database", "space_group": "I4/mmm", "cell": {"a": 3.66, "c": 10.9}, "sites": [["Hg", "4e", 0, 0, 0.111], ["F", "4e", 0, 0, 0.323]]}}, "values": {"formation_energy_eV_per_atom": -1.377, "energy_above_hull_meV_per_atom": 0, "cohesive_energy_eV_per_atom": 2.19, "band_gap_eV": 1.55, "gap_is_direct": false, "least_direct_gap_eV": 2.88, "density_g_per_cm3": 10.26, "volume_Å3_per_atom": 17.77, "magnetic_order": "none", "formation_energy_with_spin_orbit_eV_per_atom": -1.361, "band_gap_with_spin_orbit_eV": 1.57, "least_direct_gap_with_spin_orbit_eV": 2.93, "dimensions_of_bonding": 0, "is_polar": false, "nearest_neighbours_Å": {"Hg–F": 2.16}, "neighbours": {"Hg": "5 F (1 at 2.16 and 4 at 2.67 Å) and 1 Hg at 2.53 Å", "F": "5 Hg (1 at 2.16 and 4 at 2.67 Å)"}, "lowest_mixture_of_other_formulas": [{"formula": "Hg3F2", "space_group": "Fdd2", "share_of_atoms": 0.625, "formation_energy_eV_per_atom": -1.046, "structure_is_from": "Alexandria"}, {"formula": "HgF2", "space_group": "Pnma", "share_of_atoms": 0.375, "formation_energy_eV_per_atom": -1.662, "structure_is_from": "the Materials Project"}], "energy_above_that_mixture_meV_per_atom": -100}, "measured": ["Measured at an unlisted temperature: a = 3.660 Å and c = 10.900 Å (Wyckoff, Crystal Structures, volume 1, 1963; COD 9008977). The relaxed volume is 2.6% smaller. In the measured cell, the relaxed fractional coordinates put every atom within 0.14 Å of its measured place. One Hg atom's nearest Hg in the measured crystal lies at 2.42 Å, and in the relaxed one those two lie 2.53 Å apart. Either the calculation or the measurement may be at fault, since published coordinates are often much less sure than the cell.", "Measured: density 8.73 g/cm³ (288 K).", "Measured: density 8.73 g/cm³.", "Measured: formation enthalpy -485.34 kJ/mol for Hg2F2 (298 K).", "Measured: formation enthalpy -485 kJ/mol for Hg2F2 (298 K).", "Measured: formation enthalpy -485.3 kJ/mol for Hg2F2, or -1.257 eV/atom (298.15 K).", "Measured: volume 18.25 Å³/atom (diffraction)."], "notes_on_the_results": {"notes": ["Through its 5 F, Hg shares edges with 8 Hg, and corners with 4 Hg (Hg–F–Hg 144°).", "The strongest bonds, judged by their lengths, form separate Hg₂F₂ groups, and the shortest contact between those is Hg–F at 2.67 Å.", "The HgF₂ in the mixture lies 8 meV per atom below a measured form, which is in space group Fm-3m (COD 1010580).", "The relaxed crystal is itself among the listed phases, one from the Materials Project, and the Materials Project or the COD lists a sample in its space group.", "No moments survive from a start with parallel spins.", "The band gap is indirect, from the zone-boundary point k = (0.5, 0.5, 0.5) to the zone-boundary point k = (0, 0, 1). The least direct gap lies at the zone-boundary point k = (0, 0, 1). Here k is in the reciprocal axes of the conventional cell.", "In our tests on crystals of molecules, so narrow a gap in r²SCAN+rVV10 was typically 25 to 40% narrower than HSE06's, which may itself be too narrow."]}, "run_times": {"relaxation_and_ground_state": ["Our DFT code, r²SCAN+rVV10 single point, 2 runs (4 atoms): 3 s (147 k-points, spin-polarised) and 4 s (100 k-points) on 4 vCPUs.", "Our DFT code, r²SCAN+rVV10 relaxation, 2 runs (4 atoms): 4 s (512 k-points, 2 steps) and 5 s (147 k-points, 9 steps) on 4 vCPUs (AMD EPYC).", "Our DFT code, r²SCAN+rVV10 single point with band energies, 2 runs (4 atoms, 147 k-points): 3 s (bands at 87 k-points) and 3 s (bands at 13 k-points) on 4 vCPUs (AMD EPYC).", "Our DFT code, r²SCAN+rVV10+SOC single point with band energies (4 atoms, 100 k-points, bands at 9 k-points): 6 s on 4 vCPUs (Intel Xeon).", "Together these used 1.9 vCPU-minutes."]}}